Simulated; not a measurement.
{"step": "CH2NH2* → CH2* + NH2*", "face": "Rh(111)", "about": "Part of a network of reactions for the thermal atomic layer deposition of Rh on itself. The slab was cut from the crystal at rev-vdW-DF2's lattice (a = 3.811 Å), and is 6.6 Å thick, with its lowest 50% of atoms held. In rev-vdW-DF2's tests of this slab with Cl, CO and an adatom, a finer k-mesh than the energies' moved an energy of adsorption by up to 0.01 eV (0.6%), a wider cell (where the site was the same) by 0.04 eV (2.1%), and more held layers by 0.06 eV (3.0%), where the percentages are of those energies' mean size. The clean slab has no moment in rev-vdW-DF2, but r²SCAN+rVV10 has a magnetic state that is 3 meV an atom lower, which isn't used.", "method": "Plane-wave PAW DFT in our DFT code. rev-vdW-DF2 made the structures and vibrations, from starts that learned potentials proposed, and r²SCAN+rVV10, optB88-vdW and RPBE are single points on those structures. optB88-vdW is close kin to rev-vdW-DF2, so their agreement shows little, and RPBE has no dispersion, so it binds large fragments too weakly. A star marks what is adsorbed. Each fragment is alone in its cell on a clean face, where a film that grows is crowded and rough. Energies are electronic, with no zero-point energy unless they say so. The slab is Rh64, with its lowest 32 atoms held, in a cell of 1.01 nm² by 22.5 Å, with a dipole correction. Its k-mesh is 2×2 shifted for structures and 3×3 shifted for energies, which are extrapolated from a Gaussian smearing of 0.2 eV. Each energy had a search for lower electronic states. rev-vdW-DF2's also tested for a magnet, and the other methods have spin only where it found one. Wavenumbers are with the slab held still, so by the reduced mass the stretch of a bond to one of its atoms is too low, by up to about half where that atom is much the lighter. Reactants and products are each at their lowest found, and apart, from runs that aren't among those timed here. Atoms count as bonded within 1.22 times the sum of their covalent radii plus 0.1 Å, and hollows of different stacking aren't told apart.", "search": "The learned potential PET-MAD began 18 scans and 40 guesses with the bonds half made, and refined the lowest, which it also tried at 24 other places. Another learned potential climbed from 32 copies of the lowest tops. DFT tried 4 of the lowest paths, and a lower one may exist. Moves between sites and conformers are taken to be faster than the step. One calculator jumped between all these structures, which is the likely cause of any warning on its trajectory's energy.", "known_errors": ["Against 15 barriers of small molecules on Ru, Rh, Ir and NiAl, derived from measurements (three are those of functionals that match molecular beams, one of them RPBE), the mean absolute error was 0.41 eV (46% of the mean size) in rev-vdW-DF2, 0.50 (55%) in r²SCAN+rVV10, 0.35 (39%) in optB88-vdW and 0.16 (18%) in RPBE. On average rev-vdW-DF2 put the 7 from the gas 0.56 eV (77%) too low, the 5 splittings on the surface 0.29 eV (31%) too low and the 3 recombinations 0.28 eV (22%) too high. In rev-vdW-DF2, 29 differences between them of over 0.2 eV (0.87 on average) were 58% off, and 86% had the right sign. So rev-vdW-DF2 missed our pass mark (0.2 eV and 25%, with differences under 50% off and 85% right in sign). RPBE met it. Trends between faces are barely tested. No measured case had a halogen, a precursor or a large ligand, or was on Mo or a silicide.", "A random 162 steps were searched again on PET-MAD alone, about three times as hard and from another seed. In rev-vdW-DF2 its top was over 0.1 eV lower (about 14% of a typical barrier) in 24, and that much higher in 11. Only 10 of the lower ones were converged saddles that lead to the products, and those were at most 0.5 eV lower.", "As a test of the program alone, VASP made r²SCAN+rVV10 single points on the same structures for 1099 steps of smaller fragments without spin. Its barriers differed from our DFT code's by a mean 0.004 eV (0.6% of their mean size), and by at most 0.03."], "outcome": "The top is a saddle that was converged on DFT's forces, with a negative curvature along its mode. DFT relaxations from its two sides gave the structures before and after it. Those could stop at 0.05 eV/Å, so either may be a shelf and no true minimum.", "top_above_the_reactants_eV": {"rev-vdW-DF2": 1.52, "r²SCAN+rVV10": 1.53, "optB88-vdW": 1.57, "RPBE": 1.61, "range": "0.09 eV, 6% of their mean size (0.05 eV without RPBE)"}, "reaction_energy_eV": {"rev-vdW-DF2": 0.06, "r²SCAN+rVV10": -0.06, "optB88-vdW": 0.16, "RPBE": 0.2, "range": "0.26 eV, 217% of their mean size (0.22 eV without RPBE)", "signs": "differ"}, "rates": {"about": "By transition-state theory, at kT/h over the highest in free energy of the top and the two sides, with no tunnelling, diffusion or count of equivalent paths. Where two fragments meet, a constant is per site, and is to be multiplied by both coverages. The adsorbate's atoms vibrate harmonically on a rigid slab, with imaginary modes and those under 50 cm⁻¹ raised to that, which understates the entropy of what is loosely bound.", "°C": [200, 300, 400], "forward": {"rev-vdW-DF2_zero_point_change_to_the_top_eV": -0.21, "rev-vdW-DF2_prefactor_over_the_top_at_300_°C_per_s": "1.1e+13", "log10_rate_constant_per_s": {"rev-vdW-DF2": [-1.1, 1.5, 3.3], "r²SCAN+rVV10": [-1.2, 1.4, 3.2], "optB88-vdW": [-1.6, 1.0, 2.9], "RPBE": [-2.0, 0.7, 2.6], "range": [0.9, 0.8, 0.7], "range_without_RPBE": [0.5, 0.5, 0.4]}}, "backward": {"rev-vdW-DF2_zero_point_change_to_the_top_eV": -0.03, "rev-vdW-DF2_prefactor_over_the_top_at_300_°C_per_s": "1.6e+13", "log10_rate_constant_per_s": {"rev-vdW-DF2": [-2.1, 0.7, 2.6], "r²SCAN+rVV10": [-3.6, -0.6, 1.5], "optB88-vdW": [-1.7, 1.0, 2.8], "RPBE": [-1.6, 1.0, 2.9], "range": [2.0, 1.6, 1.4], "range_without_RPBE": [1.9, 1.6, 1.3]}}}, "in_rev-vdW-DF2": {"apart": {"CH2NH2*": "C to 1 Rh; N to 1 Rh", "CH2*": "C to 3 Rh; H to 1 Rh", "NH2*": "N to 2 Rh"}, "along_the_path": {"before": {"eV_against_the_top_on_the_structures_mesh": -1.48, "parting_C1–N4_Å": 1.48, "bonded": "C to 1 Rh; N to 1 Rh"}, "top": {"eV_against_the_top_on_the_structures_mesh": 0.0, "parting_C1–N4_Å": 2.19, "bonded": "C to 3 Rh; H to 1 Rh; N to 1 Rh"}, "after": {"eV_against_the_top_on_the_structures_mesh": -1.45, "parting_C1–N4_Å": 4.43, "bonded": "C to 3 Rh; H to 1 Rh; N to 2 Rh"}}, "at_the_top": {"bonds_to_the_slab_Å": {"C1–Rh(s)": [2.01, 2.15, 2.43], "H2–Rh(s)": [1.85], "N4–Rh(s)": [2.01]}, "own_bonds_Å": {"C1–H2": 1.17, "C1–H3": 1.1, "N4–H5": 1.02, "N4–H6": 1.02}, "bader_charge_e": -0.32, "bader_charges_e": {"C1": -0.28, "H2": 0.04, "H3": 0.1, "N4": -0.91, "H5": 0.36, "H6": 0.36}, "work_function_eV": {"clean": 5.43, "with_it": 4.68}, "d_band_centre_of_the_bonded_atoms_when_clean_eV": -1.77, "largest_move_of_a_slab_atom_Å": 0.14, "wavenumbers_cm-1": "455i 134 156 265 444 451 485 575 595 607 711 774 1426 1438 2245 3003 3332 3458", "structure_Å": "C1 0.00 0.00 1.54; H2 -0.65 0.93 1.82; H3 0.54 -0.20 2.48; N4 -1.82 -1.12 2.06; H5 -1.56 -1.98 2.55; H6 -2.41 -0.52 2.64; Rh(s) 1.65 1.02 0.08; Rh(s) 0.32 -1.30 0.05; Rh(s) -1.07 1.08 0.02; Rh(s) -2.39 -1.32 0.14"}}, "run_times": ["a search for a fragment's poses with the learned potential PET-MAD (70 atoms): 210 s on 16 vCPUs (AMD EPYC).", "a search for a step's saddles with the learned potential PET-MAD (70 atoms): 1,143 s on 16 vCPUs (AMD EPYC).", "rev-vdW-DF2 search for a saddle and its ends in our DFT code, with the learned potential PET-MAD choosing the steps, 2 runs (70 atoms): 754 to 865 s each on 16 vCPUs (AMD EPYC).", "rev-vdW-DF2 relaxation of a slab in our DFT code (64 atoms): 27 s on 16 vCPUs (AMD EPYC).", "rev-vdW-DF2 single point on a slab in our DFT code, with a search for lower electronic states, 3 runs (64 to 70 atoms): 21 to 389 s each on 16 vCPUs (AMD EPYC).", "r²SCAN+rVV10 single point on a slab in our DFT code, with a search for lower electronic states, 2 runs (64 to 70 atoms): 103 to 178 s each on 16 vCPUs (AMD EPYC).", "optB88-vdW single point on a slab in our DFT code, with a search for lower electronic states, 2 runs (64 to 70 atoms): 43 to 65 s each on 16 vCPUs (AMD EPYC).", "RPBE single point on a slab in our DFT code, with a search for lower electronic states, 2 runs (64 to 70 atoms): 26 to 64 s each on 16 vCPUs (AMD EPYC).", "searches for saddles and their ends with a learned potential, and not DFT (70 atoms): 21 s on one shared H100.", "rev-vdW-DF2 force constants of an adsorbate by finite differences in our DFT code (70 atoms): 771 s on 16 vCPUs (AMD EPYC)."]}